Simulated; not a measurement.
{"formula": "Y3Rh4In", "space_group": "P4/mmm", "property": "plasma frequency and Fermi velocity", "method": {"name": "r²SCAN", "program": "The DFT code and BoltzTraP2 26.3.1", "known_error": "In our tests on 28 metals, its plasma frequencies missed the measured ones by 13% in the median and were mostly too high, most of all in the magnets Fe and FeSn, at 1.7 and 2.6 times the measured."}, "notes": ["BoltzTraP2 interpolated the bands from 15302 irreducible k-points. The sums over the Fermi surface are at 300 K, without spin–orbit coupling. The plasma frequency is Drude's, unscreened. All electrons are taken to have one mean free path λ, which isn't calculated. Correlations that make electrons heavier are left out."], "values": {"plasma_frequency_eV": 3.34, "rms_fermi_velocity_1e5_m_per_s": 4.32, "resistivity_times_mean_free_path_1e-16_ohm_m2": 22.0, "lowest_plasma_frequency_eV": 3.11, "highest_plasma_frequency_eV": 3.78, "resistivity_times_mean_free_path_along_best_axis_1e-16_ohm_m2": 19.8, "resistivity_times_mean_free_path_along_worst_axis_1e-16_ohm_m2": 23.3}, "structure": {"cell": {"a": 4.73, "c": 6.766}, "sites": [["Y", "1a", 0, 0, 0], ["Y", "1b", 0, 0, 0.5], ["Y", "1c", 0.5, 0.5, 0], ["Rh", "4i", 0, 0.5, 0.2535], ["In", "1d", 0.5, 0.5, 0.5]], "relaxed_in": "r²SCAN", "starting_structure": "a calculated one from the Alexandria database"}, "ground_state": {"method": "r²SCAN", "program": "dft", "energy_above_hull_meV_per_atom": 23, "magnetic_order": "none"}, "notes_on_the_results": {"notes": ["The plasma frequency is 3.11 eV in the ab plane and 3.78 along c, with a root mean square of 3.34. On their own k-mesh, these sums have 0.43 states per eV and atom at the Fermi level.", "The resistivity times λ is 23.3 × 10⁻¹⁶ Ω m² in the ab plane and 19.8 along c, with a harmonic mean of 22.0.", "The remaining notes are on the crystal's structure and ground state.", "Another structure of this formula, one built by analogy with a form of Y₃MgRh₄, in space group R-3m, lies 6 meV per atom below the crystal."]}, "run_times": {"this_property": ["r²SCAN single point with band energies, 2 runs (8 atoms, 294 k-points): 18 s (bands at 60 k-points) and 22 s (bands at 144 k-points) on 4 vCPUs (Intel Xeon).", "r²SCAN single point with band energies, 25 runs (8 atoms, 294 k-points): from 5 s (bands at 320 k-points) to 28 s (bands at 1,391 k-points) on 16 vCPUs, summing to 5.5 min.", "BoltzTraP2, band interpolation and Boltzmann transport, 5 runs (8 atoms, 5 bands): from 5 s (330 irreducible k-points) to 29 s (2,100 irreducible k-points) on 4 vCPUs (Intel Xeon), summing to 54 s.", "BoltzTraP2, band interpolation and Boltzmann transport, 2 runs (8 atoms, 5 bands): 2.5 min (5,684 irreducible k-points) and 17 min (15,302 irreducible k-points) on 32 vCPUs (AMD EPYC).", "Together these used 12 vCPU-hours."]}}